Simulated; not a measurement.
{"series": "dissociative adsorption, as the site changes (reaction: Si₃H₈(g) → Si₃H₇* + H*; crystal: Si; face: (001)-2×1; cover of the other sites: none)", "what_changes": "the site", "about": "These values are gathered from the members' own records, and the series may have further members that aren't given here. A pair of members is compared in the methods that have both. The methods disagree on it if two put it in opposite orders, each by more than any stated margin, and it's otherwise too close to tell if one is within that margin. Signs are counted likewise. A percentage is null where the mean size is within the margin. Agreement between methods doesn't show that they're right.", "quantities": [{"quantity": "the barrier from the lowest earlier minimum on the surface to the saddle, in eV"}, {"quantity": "the largest rise on the whole way from the reactants to the products, any desorption included, in eV"}, {"quantity": "the saddle's energy from the gas, in eV"}, {"quantity": "the adsorption energy, in eV", "methods_and_checks": ["Plane-wave PAW DFT on slabs in the DFT code, with no zero-point terms. A learned potential proposed the structures, r²SCAN+rVV10 converged them, and any other method is a single point on those. This sort of step missed our check against measurements. Against 3 measured activation energies of hydrides' and HCl's sticking on Si(001) and Ge(001), with zero-point terms added and the lowest of our mechanisms for each, r²SCAN+rVV10 was off by 0.33 eV on average (98% of their mean size), and too low in each. On the same structures the error was 0.26 eV (77%) in HSE06-D3(BJ), 0.21 eV (62%) in rev-vdW-DF2, 0.19 eV (57%) in RPBE. An apparent activation energy of sticking is only a rough measure of the saddle's energy from the gas. RPBE has no dispersion term, so can put a state that dispersion binds, as it does a large adsorbed molecule, far too high. The methods' agreement is therefore also counted without it."], "members": [{"member": "at facing atoms of two dimer rows (bare Si and bare Si)", "note": "Its own record lists a doubt.", "r²SCAN+rVV10": -0.78, "HSE06-D3(BJ)": -1.05, "rev-vdW-DF2": -0.78, "RPBE": 0.18}, {"member": "at neighbouring atoms of two dimers in one row (bare Si and bare Si)", "note": "Its own record lists a doubt.", "r²SCAN+rVV10": -0.78, "HSE06-D3(BJ)": -1.04, "rev-vdW-DF2": -0.78, "RPBE": 0.18}, {"member": "at the two atoms of one dimer (bare Si and bare Si)", "note": "Its own record lists a doubt.", "r²SCAN+rVV10": -0.78, "HSE06-D3(BJ)": -1.05, "rev-vdW-DF2": -0.78, "RPBE": 0.19}], "agreement": {"margin": 0.03, "all methods but RPBE": {"on_each_member's_sign": {"agree": 3, "disagree": 0}, "on_each_pair's_order": {"agree": 0, "disagree": 0, "too_close_to_tell": 3}}, "all methods": {"on_each_member's_sign": {"agree": 0, "disagree": 3}, "on_each_pair's_order": {"agree": 0, "disagree": 0, "too_close_to_tell": 3}}, "HSE06-D3(BJ) against r²SCAN+rVV10": {"on_each_member's_sign": {"agree": 3, "disagree": 0}, "on_each_pair's_order": {"agree": 0, "disagree": 0, "too_close_to_tell": 3}, "mean_difference": -0.267, "mean_absolute_difference_as_percent_of_the_mean_size": 34.2, "mean_absolute_difference_in_changes_between_members_as_percent_of_their_mean_size": null}, "rev-vdW-DF2 against r²SCAN+rVV10": {"on_each_member's_sign": {"agree": 3, "disagree": 0}, "on_each_pair's_order": {"agree": 0, "disagree": 0, "too_close_to_tell": 3}, "mean_difference": 0.0, "mean_absolute_difference_as_percent_of_the_mean_size": 0.0, "mean_absolute_difference_in_changes_between_members_as_percent_of_their_mean_size": null}, "RPBE against r²SCAN+rVV10": {"on_each_member's_sign": {"agree": 0, "disagree": 3}, "on_each_pair's_order": {"agree": 0, "disagree": 0, "too_close_to_tell": 3}, "mean_difference": 0.963, "mean_absolute_difference_as_percent_of_the_mean_size": 123.5, "mean_absolute_difference_in_changes_between_members_as_percent_of_their_mean_size": null}}}, {"quantity": "the reaction energy, in eV", "methods_and_checks": ["Plane-wave PAW DFT on slabs in the DFT code, with no zero-point terms. A learned potential proposed the structures, r²SCAN+rVV10 converged them, and any other method is a single point on those. This sort of step missed our check against measurements. Against 3 measured activation energies of hydrides' and HCl's sticking on Si(001) and Ge(001), with zero-point terms added and the lowest of our mechanisms for each, r²SCAN+rVV10 was off by 0.33 eV on average (98% of their mean size), and too low in each. On the same structures the error was 0.26 eV (77%) in HSE06-D3(BJ), 0.21 eV (62%) in rev-vdW-DF2, 0.19 eV (57%) in RPBE. An apparent activation energy of sticking is only a rough measure of the saddle's energy from the gas. RPBE has no dispersion term, so can put a state that dispersion binds, as it does a large adsorbed molecule, far too high. The methods' agreement is therefore also counted without it."], "members": [{"member": "at facing atoms of two dimer rows (bare Si and bare Si)", "note": "Its own record lists a doubt. In rev-vdW-DF2 and RPBE another of its products lies lower.", "r²SCAN+rVV10": -2.51, "HSE06-D3(BJ)": -2.68, "rev-vdW-DF2": -2.07, "RPBE": -1.05}, {"member": "at neighbouring atoms of two dimers in one row (bare Si and bare Si)", "note": "Its own record lists a doubt.", "r²SCAN+rVV10": -2.54, "HSE06-D3(BJ)": -2.65, "rev-vdW-DF2": -2.13, "RPBE": -1.36}, {"member": "at the two atoms of one dimer (bare Si and bare Si)", "note": "Its own record lists a doubt.", "r²SCAN+rVV10": -2.69, "HSE06-D3(BJ)": -2.86, "rev-vdW-DF2": -2.45, "RPBE": -1.66}], "agreement": {"margin": 0.03, "all methods but RPBE": {"on_each_member's_sign": {"agree": 3, "disagree": 0}, "on_each_pair's_order": {"agree": 2, "disagree": 0, "too_close_to_tell": 1}}, "all methods": {"on_each_member's_sign": {"agree": 3, "disagree": 0}, "on_each_pair's_order": {"agree": 2, "disagree": 0, "too_close_to_tell": 1}}, "HSE06-D3(BJ) against r²SCAN+rVV10": {"on_each_member's_sign": {"agree": 3, "disagree": 0}, "on_each_pair's_order": {"agree": 2, "disagree": 0, "too_close_to_tell": 1}, "mean_difference": -0.15, "mean_absolute_difference_as_percent_of_the_mean_size": 5.8, "mean_absolute_difference_in_changes_between_members_as_percent_of_their_mean_size": 33.3}, "rev-vdW-DF2 against r²SCAN+rVV10": {"on_each_member's_sign": {"agree": 3, "disagree": 0}, "on_each_pair's_order": {"agree": 2, "disagree": 0, "too_close_to_tell": 1}, "mean_difference": 0.363, "mean_absolute_difference_as_percent_of_the_mean_size": 14.1, "mean_absolute_difference_in_changes_between_members_as_percent_of_their_mean_size": 111.1}, "RPBE against r²SCAN+rVV10": {"on_each_member's_sign": {"agree": 3, "disagree": 0}, "on_each_pair's_order": {"agree": 2, "disagree": 0, "too_close_to_tell": 1}, "mean_difference": 1.22, "mean_absolute_difference_as_percent_of_the_mean_size": 47.4, "mean_absolute_difference_in_changes_between_members_as_percent_of_their_mean_size": 238.9}}}]}